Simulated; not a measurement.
{"formula": "In3HfF7", "space_group": "Cm", "property": "infrared spectrum", "method": {"name": "r²SCAN, from the harmonic vibrations at Γ and the Born charges", "program": "dft", "known_error": "In our tests of r²SCAN on 200 measured infrared and Raman lines of 41 crystals, half of the frequencies were within 1.6% and nine in ten within 7%, soft ones worst, but no intensity was compared with a measurement."}, "notes": ["By symmetry, the optical modes are 17A′ + 13A″, seen in both Raman and infrared spectra.", "Only a few kinds of bond are examined in naming a mode's motion, so it may also stretch others.", "The lines are at their harmonic, transverse frequencies, and a negative one is imaginary. Stability away from Γ wasn't calculated. Intensities are areas, averaged over directions and for a mole of the formula as it's written. A relative one has the largest as 100. Brackets give the direction of the field that is absorbed. Only the main shares of the kinetic energy are given.", "The values leave out spin–orbit coupling.", "The remaining notes are on the crystal's structure and ground state.", "The gap of a halide in r²SCAN is typically 25 to 35% too narrow, by our tests."], "caution": "Some of these results are doubtful; see the notes after them.", "structure": {"cell": {"a": 8.403, "b": 8.125, "c": 7.126, "beta": 115.85}, "sites": [["In", "2a", 0, 0, 0], ["In", "4b", 0.0186, 0.2328, 0.5339], ["Hf", "2a", 0.5447, 0, 0.1023], ["F", "2a", 0.018, 0, 0.3307], ["F", "2a", 0.4137, 0, 0.2831], ["F", "2a", 0.6963, 0, 0.9519], ["F", "4b", 0.197, 0.3234, 0.3047], ["F", "4b", 0.3905, 0.1781, 0.9299]], "relaxed_in": "r²SCAN", "starting_structure": "a calculated one from the Alexandria database"}, "values": {"infrared_active_lines": 30, "strongest_line_cm-1": null, "as_calculated_for_the_unstable_structure": {"strongest_line_cm-1": 443, "its_intensity_km_per_mol": 672, "total_intensity_km_per_mol": 3721, "highest_polar_longitudinal_frequency_cm-1": 584, "lines": [{"frequency_cm-1": -50, "symmetry": "A″ (∥ b)", "relative_intensity": 3, "raman_active": true, "kinetic_energy": "F 96%", "motion": "turns HfF₆ groups"}, {"frequency_cm-1": 30, "symmetry": "A′ (⊥ b)", "relative_intensity": 0, "raman_active": true, "kinetic_energy": "In 69%, F 19%"}, {"frequency_cm-1": 32, "symmetry": "A″ (∥ b)", "relative_intensity": 8, "raman_active": true, "kinetic_energy": "In 55%, F 36%"}, {"frequency_cm-1": 47, "symmetry": "A″ (∥ b)", "relative_intensity": 11, "raman_active": true, "kinetic_energy": "In 67%, F 29%"}, {"frequency_cm-1": 50, "symmetry": "A′ (⊥ b)", "relative_intensity": 14, "raman_active": true, "kinetic_energy": "In 55%, F 25%, Hf 20%"}, {"frequency_cm-1": 59, "symmetry": "A″ (∥ b)", "relative_intensity": 7, "raman_active": true, "kinetic_energy": "In 90%"}, {"frequency_cm-1": 68, "symmetry": "A″ (∥ b)", "relative_intensity": 0, "raman_active": true, "kinetic_energy": "In 97%"}, {"frequency_cm-1": 70, "symmetry": "A″ (∥ b)", "relative_intensity": 0, "raman_active": true, "kinetic_energy": "F 71%, In 19%", "motion": "turns HfF₆ groups"}, {"frequency_cm-1": 74, "symmetry": "A′ (⊥ b)", "relative_intensity": 0, "raman_active": true, "kinetic_energy": "In 65%, F 28%"}, {"frequency_cm-1": 81, "symmetry": "A′ (⊥ b)", "relative_intensity": 17, "raman_active": true, "kinetic_energy": "In 60%, F 28%"}, {"frequency_cm-1": 88, "symmetry": "A′ (⊥ b)", "relative_intensity": 4, "raman_active": true, "kinetic_energy": "F 60%, In 31%"}, {"frequency_cm-1": 116, "symmetry": "A′ (⊥ b)", "relative_intensity": 21, "raman_active": true, "kinetic_energy": "F 89%"}, {"frequency_cm-1": 119, "symmetry": "A″ (∥ b)", "relative_intensity": 3, "raman_active": true, "kinetic_energy": "F 95%", "motion": "bends HfF₆ groups"}, {"frequency_cm-1": 123, "symmetry": "A′ (⊥ b)", "relative_intensity": 8, "raman_active": true, "kinetic_energy": "In 78%, F 19%"}, {"frequency_cm-1": 128, "symmetry": "A″ (∥ b)", "relative_intensity": 7, "raman_active": true, "kinetic_energy": "F 95%", "motion": "bends HfF₆ groups"}, {"frequency_cm-1": 132, "symmetry": "A′ (⊥ b)", "relative_intensity": 0, "raman_active": true, "kinetic_energy": "F 82%", "motion": "bends HfF₆ groups"}, {"frequency_cm-1": 169, "symmetry": "A″ (∥ b)", "relative_intensity": 46, "raman_active": true, "kinetic_energy": "F 79%, Hf 17%", "motion": "stretches In–F"}, {"frequency_cm-1": 185, "symmetry": "A′ (⊥ b)", "relative_intensity": 35, "raman_active": true, "kinetic_energy": "F 72%, Hf 25%", "motion": "bends HfF₆ groups"}, {"frequency_cm-1": 196, "symmetry": "A′ (⊥ b)", "relative_intensity": 26, "raman_active": true, "kinetic_energy": "F 79%, Hf 18%", "motion": "bends HfF₆ groups"}, {"frequency_cm-1": 200, "symmetry": "A″ (∥ b)", "relative_intensity": 0, "raman_active": true, "kinetic_energy": "F 86%", "motion": "bends HfF₆ groups"}, {"frequency_cm-1": 214, "symmetry": "A′ (⊥ b)", "relative_intensity": 9, "raman_active": true, "kinetic_energy": "F 95%", "motion": "stretches In–F"}, {"frequency_cm-1": 227, "symmetry": "A″ (∥ b)", "relative_intensity": 4, "raman_active": true, "kinetic_energy": "F 94%", "motion": "bends HfF₆ groups"}, {"frequency_cm-1": 232, "symmetry": "A′ (⊥ b)", "relative_intensity": 3, "raman_active": true, "kinetic_energy": "F 100%", "motion": "bends HfF₆ groups"}, {"frequency_cm-1": 253, "symmetry": "A′ (⊥ b)", "relative_intensity": 43, "raman_active": true, "kinetic_energy": "F 95%", "motion": "stretches In–F"}, {"frequency_cm-1": 413, "symmetry": "A″ (∥ b)", "relative_intensity": 34, "raman_active": true, "kinetic_energy": "F 93%", "motion": "stretches Hf–F antisymmetrically"}, {"frequency_cm-1": 416, "symmetry": "A′ (⊥ b)", "relative_intensity": 56, "raman_active": true, "kinetic_energy": "F 90%", "motion": "stretches Hf–F antisymmetrically"}, {"frequency_cm-1": 443, "symmetry": "A′ (⊥ b)", "relative_intensity": 100, "raman_active": true, "kinetic_energy": "F 84%, Hf 16%", "motion": "stretches Hf–F antisymmetrically"}, {"frequency_cm-1": 480, "symmetry": "A′ (⊥ b)", "relative_intensity": 37, "raman_active": true, "kinetic_energy": "F 95%", "motion": "stretches Hf–F antisymmetrically"}, {"frequency_cm-1": 495, "symmetry": "A″ (∥ b)", "relative_intensity": 51, "raman_active": true, "kinetic_energy": "F 92%", "motion": "stretches Hf–F antisymmetrically"}, {"frequency_cm-1": 583, "symmetry": "A′ (⊥ b)", "relative_intensity": 2, "raman_active": true, "kinetic_energy": "F 99%", "motion": "stretches Hf–F symmetrically"}]}}, "ground_state": {"method": "r²SCAN", "program": "dft", "energy_above_hull_meV_per_atom": 56, "magnetic_order": "none"}, "notes_on_the_results": {"notes": ["No line or strength counts as a value, since the structure is unstable.", "The Born charges, as means over directions and each element's atoms, are 1.82 for In, 5.12 for Hf and −1.51 for F. A line's dipole needn't follow from the mean Born charges, since their principal values run from 1.55 to 2.34 for In and from −2.86 to −0.41 for F.", "An imaginary frequency means that in r²SCAN the crystal would distort along that vibration. Moving the atoms along the vibration at 50i cm⁻¹ would lower the space group to P1.", "The remaining notes are on the crystal's structure and ground state.", "The crystal's relaxation moved far from the starting structure."]}, "run_times": {"this_property": ["r²SCAN DFPT Γ-point phonons, permittivity and Born charges with their ground state (11 atoms, 45 k-points, further k-points of its own for the field's response): 32 s on 16 vCPUs (AMD EPYC)."]}}